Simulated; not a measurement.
{"formula": "Li4TaO5", "space_group": "I4/m", "property": "magnetic ground state among collinear orders", "method": {"name": "r²SCAN", "program": "dft", "known_error": "On oxides and halides that come out as metals without a U in our tests, it told rightly whether a magnet has a net moment or is an antiferromagnet in 25 of 44, and gave moments to 32 of 38 that have no magnetic order. Its competing phases and elements may have used one too. Put on one zero, their energies agreed within 0.13 meV per atom in nine of ten, but about one magnetic run in fifty ended in another state."}, "notes": ["The moments are spins alone, and a site's is that within a sphere whose radius is about 0.4 of its atom's shortest bond.", "A label such as O2 counts that element's sites, in the structure's order.", "The values with spin–orbit coupling rest on a further run, with no atom moved and the spins started along c. All the others leave it out.", "Without a U, r²SCAN can turn an insulating oxide or halide with moments into a metal.", "r²SCAN can give a metal moments that are too large, or that the real one lacks, and can choose the wrong order."], "caution": "Some of these results are doubtful; see the notes after them.", "structure": {"cell": {"a": 6.656, "c": 4.074}, "sites": [["Li", "8h", 0.1875, 0.4229, 0], ["Ta", "2a", 0, 0, 0], ["O", "2b", 0, 0, 0.5], ["O", "8h", 0.0838, 0.7176, 0]], "relaxed_in": "r²SCAN", "starting_structure": "a calculated one from the Alexandria database"}, "values": {"magnetic_order": "ferromagnetic", "kind_of_order_is_decided_in_this_method": true, "net_moment_μB_per_formula_unit": 1.0, "magnetisation_T": 0.13, "site_moments_μB": {"O2": 0.24}, "spin_polarisation_at_fermi_level_percent": -100, "whole_band_gap_of_the_insulating_spin_eV": 4.66, "with_spin_orbit": {"sizes_of_spin_moments_μB": {"O": {"from": 0.02, "to": 0.24}}, "net_spin_moment_μB_per_formula_unit": 1.0}, "without_it_on_the_same_k_points": {"sizes_of_spin_moments_μB": {"O": {"from": 0.02, "to": 0.24}}, "net_spin_moment_μB_per_formula_unit": 1.0}, "list_of_orders": [{"order": "parallel spins", "energy_meV_per_magnetic_atom": 0}, {"order": "spins opposed in half of the O2–O2 pairs at 2.99 Å", "energy_meV_per_magnetic_atom": 8.2}, {"order": "spins opposed in all of the O2–O2 pairs at 2.99 Å", "energy_meV_per_magnetic_atom": 11.5}, {"order": "no moments", "energy_meV_per_magnetic_atom": 43}]}, "ground_state": {"method": "r²SCAN", "program": "dft", "energy_above_hull_meV_per_atom": 110}, "notes_on_the_results": {"notes": ["By their coarse meshes of k-points, the list's energies can be several meV off.", "The polarisation is averaged over about 0.1 eV, and is negative since it favours the minority spin.", "This is the lowest state found from ten collinear starts. The list's distances and energies, per magnetic atom, are from rougher runs with fewer k-points, on the structure relaxed from parallel spins. With the two compared states relaxed and with the full k-points, the best other state lies 7.6 meV per magnetic atom higher. The atoms that count as magnetic here are 4/5 of the O.", "It is a half-metal, with its gap in the majority spin."]}}